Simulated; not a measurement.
{"formula": "CuH4P2O6", "space_group": "P2_1/c", "property": "Bader charges", "method": {"name": "r²SCAN, with Bader's analysis of the density", "program": "our DFT code", "known_error": "In our tests on over 100 crystals, our DFT code's and VASP's mean charges of an element differed by 0.01 e in the median, and by about 0.3 e at most, in perchlorates, where our DFT code's match a calculation with all the electrons."}, "notes": ["Sites are numbered by element in the order of the structure's list, and are given only where an element's atoms differ by 0.05 e or more.", "A Bader charge is not an oxidation state: in a salt it's usually smaller, and in an alloy it also counts how the atoms share the space.", "Our own script averages the atoms' charges, and gives any maximum of the density on a bond between two like atoms of a non-metal or metalloid to those atoms.", "The remaining notes are on the crystal's structure and ground state.", "r²SCAN binds monovalent Cu in oxides too weakly against divalent Cu and the metal, by about 0.1 eV for each Cu atom in our test against measurement. So it makes Cu₂O unstable against CuO and Cu, though the real one is stable.", "r²SCAN can choose the wrong magnetic order, or give one to a crystal that really has none."], "caution": "The crystal's structure or ground state is in some doubt; see the notes after the results.", "values": {"mean_charges_e": {"Cu": 1.31, "H": 0.06, "P": 3.67, "O": -1.48}, "charges_of_unlike_sites_e": {"H1": -0.57, "H2": 0.67, "H3": 0.68, "H4": -0.56}, "mean_basin_volumes_Å3": {"Cu": 10.4, "H": 5.6, "P": 3.6, "O": 16.0}}, "structure": {"cell": {"a": 7.506, "b": 9.961, "c": 7.426, "beta": 99.48}, "sites": [["Cu", "4e", 0.1932, 0.0823, 0.0701], ["H", "4e", 0.0115, 0.6212, 0.9195], ["H", "4e", 0.255, 0.6482, 0.3426], ["H", "4e", 0.3748, 0.0861, 0.4662], ["H", "4e", 0.4743, 0.6806, 0.633], ["P", "4e", 0.0362, 0.7034, 0.7734], ["P", "4e", 0.453, 0.0683, 0.7712], ["O", "4e", 0.027, 0.6161, 0.6031], ["O", "4e", 0.1011, 0.1843, 0.2537], ["O", "4e", 0.236, 0.7464, 0.3228], ["O", "4e", 0.3142, 0.0074, 0.877], ["O", "4e", 0.356, 0.1253, 0.585], ["O", "4e", 0.4007, 0.0316, 0.26]], "relaxed_in": "r²SCAN", "starting_structure": "a measured one from the Crystallography Open Database"}, "ground_state": {"method": "r²SCAN", "program": "our DFT code", "energy_above_hull_meV_per_atom": 98, "magnetic_order": "antiferromagnetic"}, "notes_on_the_results": {"notes": ["The remaining notes are on the crystal's structure and ground state.", "Without a U, the gap in r²SCAN of a compound with moments on an open d shell can be several times too narrow."]}, "run_times": {"this_property": ["Our DFT code, r²SCAN single point with Bader charges (104 atoms, 40 k-points, spin-polarised): 4.3 min on 16 vCPUs (AMD EPYC)."]}}